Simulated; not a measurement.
{"series": "Capture at the (+1/0) level of Cd on a group-IV site, in several hosts", "what_changes": "the host", "about": "These values are gathered from the members' own records, and the series may have further members that aren't given here. A pair of members is compared in the methods that have both. The methods disagree on it if two put it in opposite orders, each by more than any stated margin, and it's otherwise too close to tell if one is within that margin. Signs are counted likewise. A percentage is null where the mean size is within the margin. Agreement between methods doesn't show that they're right.", "quantities": [{"quantity": "the level above the valence band, in eV", "methods_and_checks": ["DFT, in supercells of 120 to 224 sites, with the screened hybrid HSE06, r²SCAN with 1/ε∞ of exact exchange (DD-r²SCAN), the middle-range hybrid HISS and plain r²SCAN. Each has its own band edges and its own curves, along the line between the two charges' minima. A small v is a vacancy. HSE06's levels passed their lab check, missing 55 measured ones, mostly in Si, Ge and GaN, by 0.13 eV on average (10% of the gap), while HISS's and r²SCAN's failed it. HSE06's differences within a host missed by 0.14 eV, nearly their own mean size, its only three in oxides were about 0.4 eV too shallow, and no gate oxide or silicon nitride was checked."], "members": [{"member": "Cd_Si in silicon", "note": "Its own record has further notes. It's outside the gap in r²SCAN.", "HISS": 0.32, "r²SCAN": 0.0}, {"member": "Cd_Si in 4H-SiC", "note": "It lies on the hexagonal site of Si.", "HSE06": 0.47, "DD-r²SCAN": 0.64, "HISS": 0.73, "r²SCAN": 0.2}, {"member": "Cd_C in diamond", "HSE06": 1.6, "DD-r²SCAN": 1.8, "HISS": 1.93, "r²SCAN": 1.2}]}, {"quantity": "the mean of the two charges' relaxation energies, in eV", "methods_and_checks": ["DFT, in supercells of 120 to 224 sites, with the screened hybrid HSE06, r²SCAN with 1/ε∞ of exact exchange (DD-r²SCAN), the middle-range hybrid HISS and plain r²SCAN. Each has its own band edges and its own curves, along the line between the two charges' minima. A small v is a vacancy. These missed their lab check: 20 in HSE06, mostly in GaN, were too large by 0.17 eV on average (53% of their mean), as an offset and not a factor, though changes within a host were good to 28%."], "members": [{"member": "Cd_Si in silicon", "note": "Its own record has further notes.", "HSE06": 0.12, "DD-r²SCAN": 0.12, "HISS": 0.16, "r²SCAN": 0.04}, {"member": "Cd_Si in 4H-SiC", "note": "It lies on the hexagonal site of Si.", "HSE06": 0.28, "DD-r²SCAN": 0.29, "HISS": 0.32, "r²SCAN": 0.23}, {"member": "Cd_C in diamond", "HSE06": 0.13, "DD-r²SCAN": 0.13, "HISS": 0.14, "r²SCAN": 0.1}], "agreement": {"margin": 0.03, "all methods": {"on_each_member's_sign": {"agree": 3, "disagree": 0}, "on_each_pair's_order": {"agree": 2, "disagree": 0, "too_close_to_tell": 1}}, "DD-r²SCAN against HSE06": {"on_each_member's_sign": {"agree": 3, "disagree": 0}, "on_each_pair's_order": {"agree": 2, "disagree": 0, "too_close_to_tell": 1}, "mean_difference": 0.00333, "mean_absolute_difference_as_percent_of_the_mean_size": 1.9, "mean_absolute_difference_in_changes_between_members_as_percent_of_their_mean_size": 6.2}, "HISS against HSE06": {"on_each_member's_sign": {"agree": 3, "disagree": 0}, "on_each_pair's_order": {"agree": 2, "disagree": 0, "too_close_to_tell": 1}, "mean_difference": 0.03, "mean_absolute_difference_as_percent_of_the_mean_size": 17.0, "mean_absolute_difference_in_changes_between_members_as_percent_of_their_mean_size": 18.7}, "r²SCAN against HSE06": {"on_each_member's_sign": {"agree": 3, "disagree": 0}, "on_each_pair's_order": {"agree": 2, "disagree": 0, "too_close_to_tell": 1}, "mean_difference": -0.0533, "mean_absolute_difference_as_percent_of_the_mean_size": 30.2, "mean_absolute_difference_in_changes_between_members_as_percent_of_their_mean_size": 31.2}}}, {"quantity": "the classical barrier to capturing a hole, in eV, where the level is in the gap and the curves give one under 2.5", "methods_and_checks": ["DFT, in supercells of 120 to 224 sites, with the screened hybrid HSE06, r²SCAN with 1/ε∞ of exact exchange (DD-r²SCAN), the middle-range hybrid HISS and plain r²SCAN. Each has its own band edges and its own curves, along the line between the two charges' minima. A small v is a vacancy. These missed their lab check: half of 16 in HSE06 were 0.12 to 2.3 eV where the measured activation energy is under 0.09, so a high one doesn't show that the real capture is slow."], "members": [{"member": "Cd_Si in silicon", "note": "Its own record has further notes. HSE06's, DD-r²SCAN's and HISS's rest on an extended curve.", "HSE06": 0.01, "DD-r²SCAN": 0.01, "HISS": 0.04}, {"member": "Cd_Si in 4H-SiC", "note": "It lies on the hexagonal site of Si.", "HSE06": 0.05, "r²SCAN": 0.0}, {"member": "Cd_C in diamond", "note": "HSE06's is over 2.5."}]}]}